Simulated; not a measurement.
{"formula": "AgPSe3", "space_group": "C2/m", "property": "effective masses", "method": {"name": "r²SCAN+rVV10 without spin–orbit coupling or phonons, as the bare bands' conductivity masses, averaged over each edge's carriers at 300 K", "program": "The DFT code and BoltzTraP2 26.3.1", "known_error": "In our tests against HSE06 with spin–orbit coupling, r²SCAN's mean masses were 8% off for the electrons of 12 semiconductors and 13% off for the holes of nine, which were mostly too light."}, "notes": ["A carrier's mass is the harmonic mean over directions.", "The distance to the next band is the least at one k-point, among the states within 0.1 eV of the edge.", "Coordinates of k are in the reciprocal axes of the conventional cell.", "The remaining notes are on the crystal's structure and ground state.", "r²SCAN+rVV10 puts Cu's and Ag's filled d levels too high, so such a compound's gap is typically 0.6 to 1.1 eV too narrow, and can close."], "values": {"electron_mass_mₑ": 0.76, "electron_masses_by_direction_mₑ": {"at 11° from the normal to the bc plane": 0.47, "along b": 0.77, "at 11° from c": 2.0}, "electron_density_of_states_mass_mₑ": 1.3, "effective_density_of_conduction_states_at_300_K_per_cm3": 3.8e+19, "conduction_bottom_at": "near k = (0.71, 0, −0.23)", "distance_to_the_next_conduction_band_eV": 0.55, "hole_mass_mₑ": 0.81, "hole_masses_by_direction_mₑ": {"at 11° from the normal to the bc plane": 0.62, "at 11° from c": 0.8, "along b": 1.2}, "hole_density_of_states_mass_mₑ": 3.0, "effective_density_of_valence_states_at_300_K_per_cm3": 1.3e+20, "valence_top_at": "near k = (0.05, 0.19, 0.24)", "distance_to_the_next_valence_band_eV": 0.0}, "structure": {"cell": {"a": 12.088, "b": 7.108, "c": 6.92, "beta": 127.87}, "sites": [["Ag", "4g", 0, 0.2142, 0], ["P", "4i", 0.1586, 0, 0.7263], ["Se", "4h", 0, 0.2378, 0.5], ["Se", "4i", 0.2187, 0, 0.0979], ["Se", "4i", 0.3235, 0, 0.6895]], "relaxed_in": "r²SCAN+rVV10", "starting_structure": "a calculated one, made by putting other elements into a structure from the Materials Project or the Crystallography Open Database and relaxing it with the learned potential PET-OMat"}, "ground_state": {"method": "r²SCAN+rVV10", "program": "dft", "energy_above_hull_meV_per_atom": 15, "magnetic_order": "none"}, "run_times": {"this_property": ["r²SCAN+rVV10 single point with band energies, 6 runs (10 atoms, 48 k-points): from 8 s (bands at 99 k-points) to 21 s (bands at 247 k-points) on 16 vCPUs (AMD EPYC), summing to 90 s.", "r²SCAN+rVV10 single point with band energies (10 atoms, 48 k-points, bands at 2 k-points): 9 s on 4 vCPUs (AMD EPYC).", "BoltzTraP2, band interpolation and Boltzmann transport (10 atoms, 4 bands, 658 irreducible k-points): 21 s on 4 vCPUs (Intel Xeon).", "Together these used 26 vCPU-minutes."]}}